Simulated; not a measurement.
{"formula": "Na2LiAlF6", "space_group": "P2_1/c", "property": "refractive index and optical absorption", "method": {"name": "r²SCAN by independent particles, moved to HSE06's gap, without excitons, local fields, phonons or spin–orbit coupling", "program": "dft", "known_error": "In our tests on 54 crystals with direct gaps over 1.2 eV, it missed the refractive index measured below the gap by 3% on average, while Abbe numbers were about a quarter too high, and absorption near the edge was often only half the measured."}, "notes": ["The onsets rest on HSE06's gap, which is too narrow in such halides, and leave out excitons, which lower a real edge and so take back part of that error. In our tests on five, that gap lay from 1.5 eV under the measured edge of absorption to 0.3 above it.", "The remaining notes are on the crystal's structure and ground state.", "The gap of a halide in r²SCAN is typically 25 to 35% too narrow, by our tests."], "caution": "The crystal's structure or ground state is in some doubt; see the notes after the results.", "structure": {"cell": {"a": 5.222, "b": 5.338, "c": 9.063, "beta": 125.05}, "sites": [["Na", "4e", 0.239, 0.0468, 0.7497], ["Li", "2a", 0, 0, 0], ["Al", "2d", 0.5, 0, 0.5], ["F", "4e", 0.1816, 0.1935, 0.4605], ["F", "4e", 0.2674, 0.7225, 0.457], ["F", "4e", 0.3432, 0.0217, 0.2636]], "relaxed_in": "r²SCAN", "starting_structure": "a measured one from the Crystallography Open Database"}, "values": {"refractive_index_at_long_wavelengths": 1.36, "electronic_permittivity": 1.85, "refractive_index_at_589_nm": 1.37, "birefringence_at_long_wavelengths": 0.001, "birefringence_at_589_nm": 0.001, "abbe_number": 140, "onset_of_direct_absorption_at_1_per_μm_eV": 10.19, "onset_above_band_gap_eV": 0.26, "onset_of_direct_absorption_at_10_per_μm_eV": 10.49, "direct_absorption_at_589_nm_per_μm": 0, "efficiency_of_an_ideal_solar_cell_0.5_μm_thick_by_direct_absorption_percent": 0.0}, "ground_state": {"method": "r²SCAN", "program": "dft", "energy_above_hull_meV_per_atom": 0, "magnetic_order": "none"}, "notes_on_the_results": {"notes": ["Every transition is moved up by 1.38 eV, which makes the least direct gap 9.94 eV, as in HSE06. That is also its band gap.", "The transition across r²SCAN's least direct gap, at Γ, is forbidden or nearly so: its Kane energy 2|p|²/m is under 0.01 eV. The first transition at that point whose mean Kane energy is 1 eV or more lies 0.27 eV higher.", "The polarisations' onsets lie close together: their spread, from where one reaches 1 per μm to where all do, is 0.03 eV.", "Up to 17 eV, the mean ε₂, smoothed, has a peak of 1.2 at 15.3 eV.", "The remaining notes are on the crystal's structure and ground state.", "Learned potentials relaxed some other structures of this formula and put them higher, and DFT didn't calculate them, so one may still be lower."]}, "run_times": {"this_property": ["HSE06 single point with band energies (20 atoms, 24 k-points, bands at 6 k-points): 19 s on 16 vCPUs (AMD EPYC).", "r²SCAN single point with independent-particle optics, 2 runs (20 atoms, 90 k-points): 15 s (1 k-point for the optics, 45 empty bands) and 3.8 min (63 empty bands) on 4 vCPUs (AMD EPYC).", "Together these used 21 vCPU-minutes."]}}